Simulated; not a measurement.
{"formula": "BaCuSi", "space_group": "P2_13", "property": "surface energy and work function", "of": {"face": "(1 1 0)", "terminations": ["2 Ba, with BaCuSi at 1.17 Å beneath it as cut", "BaCuSi, with Si at 0.85 Å beneath it as cut"]}, "method": {"name": "r²SCAN on a slab", "program": "dft", "known_error": "In our r²SCAN tests, work functions were 0.2 eV too low on average and up to 0.7 (37 faces of 16 crystals), and five elements' mean surface energies within 21% of measurement; compounds' are untested."}, "notes": ["The surface stress is rough: in our test on one face of a metal, it went from 0.8 to 1.9 N/m with the mesh and the thickness.", "The slab's two sides differ, so its energy and stress are their means, and any pair of numbers is in the order of the terminations.", "The slab is bare and stoichiometric. A learned potential (PET-OMat) chose its cut and starting positions, from which r²SCAN relaxed it, with its middle held. A reconstruction may have been missed, and no other thickness was tried."], "values": {"mean_surface_energy_J_per_m2": 0.82, "work_function_eV": [1.93, 3.14], "mean_tensile_surface_stress_averaged_over_directions_N_per_m": 0.4, "outer_atoms_move_out_from_slab_middle_A": [{"Ba": {"least": -0.2, "greatest": -0.09}}, {"Cu": -0.58, "Ba": 0.27, "Si": -0.27}]}, "structure": {"cell": {"a": 6.618}, "sites": [["Ba", "4a", 0.1244, 0.1244, 0.1244], ["Cu", "4a", 0.3983, 0.3983, 0.3983], ["Si", "4a", 0.8413, 0.8413, 0.8413]], "relaxed_in": "r²SCAN", "starting_structure": "a calculated one from the Alexandria database", "slab": {"atoms": 36, "thickness_A": 14.0, "surface_cell": {"a": 6.62, "b": 9.36, "gamma": 90.0}}}, "ground_state": {"method": "r²SCAN", "program": "dft", "energy_above_hull_meV_per_atom": 21, "magnetic_order": "none"}, "notes_on_the_results": {"notes": ["The cut breaks 9.7 Ba–Ba (4.05 Å), 9.7 Ba–Cu (3.14 to 3.50 Å), 9.7 Ba–Si (3.24 to 3.41 Å) and 3.2 Cu–Si (2.37 Å) bonds per nm², for the two new faces together.", "Another cut of this face gives 0.72 J/m²."]}, "run_times": {"this_property": ["The learned potential PET-OMat, first guess at the structure, which DFT may not use (12 atoms): 12 s on 4 vCPUs (AMD EPYC).", "The learned potential PET-OMat, screening and relaxations of candidate slabs, 3 runs (at most 112 atoms): from 51 s (1 face) to 3.2 min (8 faces) on 16 vCPUs, summing to 5.1 min.", "r²SCAN relaxation in a fixed cell, 5 runs (cell with vacuum): from 41 s (24 atoms, 36 k-points, 5 steps) to 2.1 min (48 atoms, 18 k-points, 6 steps) on 16 vCPUs, summing to 6.4 min.", "r²SCAN single point, 7 runs: from 46 s (24 atoms, 81 k-points, cell with vacuum) to 4.2 min (48 atoms, 36 k-points, cell with vacuum) on 16 vCPUs, summing to 9.8 min.", "r²SCAN single point (12 atoms, 792 k-points): 3.4 min on 4 vCPUs (Intel Xeon Platinum 8488C).", "Together these used 5.9 vCPU-hours.", "These runs were for 5 cuts of its faces together."]}}